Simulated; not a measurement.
{"property": "the formation energy and dipole of a step, from a vicinal face", "crystal": "TiN, in the rock salt structure", "terrace": "Ti-ended (111)", "step": "the B step (close-packed, with a triangular microfacet)", "vicinal_face": "(331)", "PBEsol_sizes_ang": {"terraces' width": 6.02, "step's period": 2.98, "step's height": 2.43}, "series": ["The B step (close-packed, with a triangular microfacet) on Ti-ended TiN(111), by the terraces' width", "The B step (close-packed, with a triangular microfacet) between metal-ended (111) terraces, on the (331) faces of rock salt crystals, by the crystal"], "method": "Plane-wave PAW DFT in VASP 6.6.1, in r²SCAN+rVV10, PBEsol, RPBE and LDA, with the datasets N and Ti_pv (made for PBE), a cutoff of 500 eV and 0.3 eV of first-order Methfessel–Paxton smearing, from which the energies are extrapolated to none. In rVV10, b is 11.95. PBEsol relaxed the atoms, keeping their symmetry, until no force passed 0.009 eV/Å, with rough real-space projectors and 40 k-points in the whole zone. Each method's energy is a single point on that structure, stretched to the method's own bulk lattice, on 207 k-points in PBEsol and as dense a mesh in the others. Each slab's energy includes a small correction for the truncation of its Ewald sum. The runs have no spin. There is no spin–orbit, zero-point or thermal term. No reconstruction was tried, though some real faces and edges have one.", "definitions": "A vicinal face is a regular staircase of terraces and steps, each one layer high. The step's energy is the face's energy less that of its terraces, for each period or length of step, so it includes the steps' interaction at this spacing. The terraces' part is read from a straight line through the energies of relaxed flat slabs of 3 to 11 layers, whose single points have 1369 k-points, at as many Ti atoms for the area projected on the terrace. That fit, and the mean that gives the terrace's work function, weight the thicker slabs more. The edge can end at different rows of atoms, and 2 such endings are given, from the lowest in PBEsol up. Each is the one that lacks fewest neighbours for its composition, of those in which each of the layer's planes ends in a whole row. Compositions that are off by 1.5 atoms or more in each period weren't tried, nor edges with a singly bonded atom. No edge with partly filled rows or swapped atoms was tried. An edge with more or less N has an energy that depends on the chemical potentials. It's given midway between the limits that the pure elements set at 0 K (with N as N₂ gas), and at each limit, though other compounds may narrow that range. This terrace's planes have each element in turn, and a layer is one of each. Its surface energy is given at the midway potentials too, where its other ending may be the lower. The dipole is the fall in the work function from the flat terrace's, times the face's area for each period of step and the vacuum's permittivity, and is positive with its positive end outward. Each slab was cut from the bulk crystal with a centre of inversion, so that its two faces are alike, and no atom is held. Lengths are in Å, and atoms are listed from the outermost in. Neighbours are those within 2.53 Å as cut. An atom's move and the mean change in its distances to them are from the slab as cut. Its d centre is the mean energy of its filled d states, relative to the Fermi level.", "known_errors": "This method missed our check against 13 measured step energies, some of which are free energies at high temperature. r²SCAN+rVV10's median error was 17% (PBEsol 11%, LDA 14%, RPBE 41%), within our mark of 20%, but only 61% of clearly different pairs came in the right order, where we asked for 80%. Its eight values on Cu, Ag, Pt and Pb were all within 20%, and two on TiN(100) within 31%. On Nb(110) it was five times the measured value, whose surface probably held oxygen. Its dipoles were 28% under the measured one on Cu(111), and 76% under on Pt(111). In PBEsol tests, steps' energies on Cu(111), Cu(100), Ru(0001), Mo(110) and Ir(111) stayed within ±1.5% in slabs 16 to 24 Å thick. Al's were up to 17% higher at 18 Å than at 24 Å with a denser k-mesh and wider smearing, and their dipoles were up to 3.5 times as large, or of the other sign. From 24 to 36 Å, four of Al's then stayed within ±3%, though their dipoles still moved by 10 to 28%. One on Ir(110) varied by ±9% from 18 to 30 Å, one on Pb(100) by ±10% from 18 to 24 Å, and one on Pb(111) by ±13% from 18 to 36 Å. On wide terraces of Cu and Ag, a k-mesh 1.7 times as dense each way moved them by 1 to 3%. Relaxing in each method moved those on Cu, Ru, Mo and TiN(100) by at most 0.5%. None of 13 steps found a lower structure when shaken in a cell twice as long.", "endings": [{"ending": "the first, in which the atom with fewest neighbours is Ti, with 3, and each period has 0.67 more N atoms than the crystal and its terraces would have", "step_energy_meV_per_period": {"r²SCAN+rVV10": -539, "PBEsol": -451, "RPBE": -461, "LDA": -490}, "step_energy_meV_per_ang": {"r²SCAN+rVV10": -180.2, "PBEsol": -151.6, "RPBE": -152.4, "LDA": -165.8}, "step_energy_at_the_Ti-rich_limit_meV_per_period": {"r²SCAN+rVV10": 824, "PBEsol": 844, "RPBE": 562, "LDA": 962}, "step_energy_at_the_N-rich_limit_meV_per_period": {"r²SCAN+rVV10": -1903, "PBEsol": -1747, "RPBE": -1484, "LDA": -1942}, "changes_in_PBEsol's_energy_per_period_in_numerical_checks": {"a slab about 13 Å thick in place of 18": "+8 meV (2%)", "a k-mesh about 1.25 times as coarse each way": "+1 meV (0%)", "the two flat slabs of the nearest thicknesses in place of the line through all": "+4 meV (1%)"}, "trial_with_spin": "In r²SCAN+rVV10, on the relaxation's k-mesh and begun with 1 μB on each transition-metal atom, the thinner slab kept up to 0.47 μB on an atom, and changed in energy by -60 meV for each period of step, with its terrace and all that lies beneath.", "vicinal_face's_surface_energy_J_per_m2": {"r²SCAN+rVV10": 3.562, "PBEsol": 3.224, "RPBE": 2.545, "LDA": 3.522}, "vicinal_face's_work_function_eV": {"r²SCAN+rVV10": 3.98, "PBEsol": 3.84, "RPBE": 3.69, "LDA": 4.03}, "step_dipole_debye_per_period": {"LDA": 0.406}, "change_in_PBEsol's_dipole_on_the_thinner_slab": "-0.002 debye (0%)", "in_PBEsol": {"missing_neighbours_per_period_beyond_the_terraces'": 0.0, "fall_in_the_step's_energy_by_relaxation_meV_per_period": 314, "slab": {"face": "(331)", "atoms": {"Ti": 18, "N": 17}, "thickness_in_the_terrace's_layers": 6.7, "cell_ang": [[2.978, 0.0, 0.0], [1.489, 6.489, 0.0], [0.0, 0.0, 28.4]], "upper_face's_atoms_that_lack_neighbours": ["Ti at 2.23 1.01 22.25; 3 neighbours; moved by +0.00 +0.15 -0.16; bonds -6.5%; d centre -2.84 eV", "N at 2.23 2.89 21.87; 4 neighbours; moved by +0.00 -0.01 -0.06; bonds -4.2%", "Ti at 2.23 4.84 21.38; 4 neighbours; moved by +0.00 -0.12 -0.06; bonds -2.1%; d centre -2.94 eV"]}}}, {"ending": "the second, in which the atom with fewest neighbours is Ti, with 2, and each period has 0.33 fewer N atoms than the crystal and its terraces would have", "step_energy_meV_per_period": {"r²SCAN+rVV10": 900, "PBEsol": 864, "RPBE": 674, "LDA": 972}, "step_energy_meV_per_ang": {"r²SCAN+rVV10": 300.6, "PBEsol": 290.1, "RPBE": 222.6, "LDA": 328.9}, "step_energy_at_the_Ti-rich_limit_meV_per_period": {"r²SCAN+rVV10": 218, "PBEsol": 216, "RPBE": 162, "LDA": 246}, "step_energy_at_the_N-rich_limit_meV_per_period": {"r²SCAN+rVV10": 1582, "PBEsol": 1512, "RPBE": 1185, "LDA": 1698}, "changes_in_PBEsol's_energy_per_period_in_numerical_checks": {"a slab about 13 Å thick in place of 18": "-1 meV (0%)", "a k-mesh about 1.25 times as coarse each way": "+1 meV (0%)", "the two flat slabs of the nearest thicknesses in place of the line through all": "+9 meV (1%)"}, "trial_with_spin": "In r²SCAN+rVV10, on the relaxation's k-mesh and begun with 1 μB on each transition-metal atom, the thinner slab kept up to 0.56 μB on an atom, and changed in energy by -65 meV for each period of step, with its terrace and all that lies beneath.", "vicinal_face's_surface_energy_J_per_m2": {"r²SCAN+rVV10": 4.742, "PBEsol": 4.314, "RPBE": 3.455, "LDA": 4.752}, "vicinal_face's_work_function_eV": {"r²SCAN+rVV10": 3.85, "PBEsol": 3.76, "RPBE": 3.59, "LDA": 3.92}, "step_dipole_debye_per_period": {"LDA": 0.464}, "change_in_PBEsol's_dipole_on_the_thinner_slab": "+0.002 debye (0%)", "in_PBEsol": {"missing_neighbours_per_period_beyond_the_terraces'": 2.0, "fall_in_the_step's_energy_by_relaxation_meV_per_period": 152, "slab": {"face": "(331)", "atoms": {"Ti": 19, "N": 16}, "thickness_in_the_terrace's_layers": 7.1, "cell_ang": [[2.978, 0.0, 0.0], [1.489, 6.489, 0.0], [0.0, 0.0, 29.4]], "upper_face's_atoms_that_lack_neighbours": ["Ti at 2.98 2.17 23.21; 2 neighbours; moved by +0.00 +0.12 -0.18; bonds -6.3%; d centre -2.00 eV", "Ti at 2.98 6.16 22.39; 3 neighbours; moved by +0.00 +0.01 -0.04; bonds -2.9%; d centre -2.41 eV", "Ti at 1.49 3.74 21.34; 4 neighbours; moved by +0.00 -0.02 -0.12; bonds -1.7%; d centre -2.79 eV"]}}}], "terrace's_surface_energy_J_per_m2": {"r²SCAN+rVV10": 4.318, "PBEsol": 3.881, "RPBE": 3.144, "LDA": 4.244}, "terrace's_work_function_eV": {"r²SCAN+rVV10": 4.88, "PBEsol": 4.7, "RPBE": 4.51, "LDA": 4.83}, "crystal's_formation_energy_eV_per_formula_unit": {"r²SCAN+rVV10": -4.09, "PBEsol": -3.89, "RPBE": -3.07, "LDA": -4.36}, "bulk_lattices_ang": {"r²SCAN+rVV10": {"a": 4.235}, "PBEsol": {"a": 4.211}, "RPBE": {"a": 4.28}, "LDA": {"a": 4.181}}, "doubts": ["Some of these results are doubtful; see the notes after them."], "notes_on_the_results": {"doubts": ["Of the first ending: In r²SCAN+rVV10, spin lowers the thinner slab by 60 meV for each period of step, so that method's values, which are without spin, aren't of its lowest state. The other methods weren't tried with spin.", "Of the second ending: In r²SCAN+rVV10, spin lowers the thinner slab by 65 meV for each period of step, so that method's values, which are without spin, aren't of its lowest state. The other methods weren't tried with spin.", "The energy is negative in r²SCAN+rVV10, PBEsol, RPBE and LDA, by which the unreconstructed terrace may be unstable against forming steps."]}, "run_times": ["r²SCAN+rVV10 fit of a bulk lattice, in VASP, 2 runs (2 atoms): 189 to 1,588 s each on 16 vCPUs (AMD EPYC).", "PBEsol fit of a bulk lattice, in VASP, 2 runs (2 atoms): 48 to 453 s each on 16 vCPUs (AMD EPYC).", "RPBE fit of a bulk lattice, in VASP, 2 runs (2 atoms): 60 to 341 s each on 16 vCPUs (AMD EPYC).", "LDA fit of a bulk lattice, in VASP, 2 runs (2 atoms): 68 to 409 s each on 16 vCPUs (AMD EPYC).", "PBEsol relaxation of a slab, in VASP, 2 runs (35 atoms): 340 to 629 s each on 32 vCPUs (AMD EPYC).", "r²SCAN+rVV10 single point of a slab, in VASP, 2 runs (35 atoms): 1,876 to 3,897 s each on 32 vCPUs (AMD EPYC).", "PBEsol relaxation of a slab, in VASP, 11 runs (7 to 25 atoms): 96 to 1,592 s each on 16 vCPUs (AMD EPYC).", "r²SCAN+rVV10 single point of a slab, in VASP, 14 runs (7 to 25 atoms): 206 to 3,051 s each on 16 vCPUs (AMD EPYC, Intel Xeon).", "r²SCAN+rVV10 fit of a bond length, in VASP (2 atoms): 509 s on 16 vCPUs (AMD EPYC).", "PBEsol single point of a slab, in VASP, 4 runs (35 atoms): 606 to 1,397 s each on 32 vCPUs (AMD EPYC, Intel Xeon).", "PBEsol single point of a slab, in VASP, 13 runs (7 to 25 atoms): 97 to 1,315 s each on 16 vCPUs (AMD EPYC, Intel Xeon).", "PBEsol fit of a bond length, in VASP (2 atoms): 61 s on 16 vCPUs (AMD EPYC).", "RPBE single point of a slab, in VASP, 2 runs (35 atoms): 1,138 to 1,279 s each on 32 vCPUs (AMD EPYC).", "RPBE single point of a slab, in VASP, 11 runs (7 to 23 atoms): 135 to 1,173 s each on 16 vCPUs (AMD EPYC).", "RPBE fit of a bond length, in VASP (2 atoms): 78 s on 16 vCPUs (AMD EPYC).", "LDA single point of a slab, in VASP, 2 runs (35 atoms): 734 to 1,169 s each on 32 vCPUs (AMD EPYC).", "LDA single point of a slab, in VASP, 12 runs (7 to 23 atoms): 108 to 1,731 s each on 16 vCPUs (AMD EPYC, Intel Xeon).", "LDA fit of a bond length, in VASP (2 atoms): 56 s on 16 vCPUs (AMD EPYC)."]}